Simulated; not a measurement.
{"material": "Hf0.5Zr0.5O2, as a (111) film at -3% biaxial strain", "wanted": "its permittivity, stiffness and piezoelectric constants", "series": ["Hf0.5Zr0.5O2, in a cell of 32 formula units, as a film at -3% strain: the film's plane changes", "Hf0.5Zr0.5O2, in a cell of 32 formula units, as a (111) film: the strain changes", "Fluorite oxides, in a cell of 32 formula units, as a (111) film at -3% strain: the host changes"], "method": "Plane-wave PAW DFT in our DFT code, at 0 K, in a neutral periodic cell of 32 formula units, Hf16Zr16O64, with a smooth cutoff centred at 570 eV (510 in HSE06). Structures were searched with the learned potential PET-MAD, and relaxed on the forces of r²SCAN+rVV10. The cations are in one fixed quasi-random arrangement. The film is a bulk cell with no surfaces, whose plane is held at this strain from the same composition's stress-free polar phase (positive is tensile). It can stretch and shear out of that plane. The other phases are clamped to that plane, each in the lowest of the orientations that fit it best. One that wasn't found may last in an orientation that fits less well. Values in r²SCAN, PBEsol and LDA are each relaxed again in that functional, on its own lattice. Gaps are between the last filled and the first empty level on four k-points that include Γ, after a search for lower electronic states, and HSE06's are on the r²SCAN+rVV10 structures. Optical permittivities and Born charges are by perturbation theory, on k-points that our DFT code refines. The ions' harmonic response, the stiffness and the Berry phases are by finite differences on the k-point (¼, ¼, ¼).", "definitions": "Permittivities are relative and at fixed strain, stiffnesses are at fixed field, and piezoelectric constants are the proper ones. All are those of one domain, with no part from moving walls, hopping defects or a change of phase. Axes 1, 2 and 3 are x, y and z, which lie along or near each cell's a, b and c. In the polar phase a is the long axis, and c points along the polarisation as counted from the fluorite structure. The tetragonal phase has a cell like the fluorite's, and its fourfold axis is that of its largest shift, which is usually a. d33f is along the normal of the film, with the plane across it clamped. A mean is a third of the trace. Stiffnesses are the slopes of the stress in the strained state, and C13 is that of σ3. The effective polar frequency is that at which one vibration with all the Born charges' strength would give the ions' part of the permittivity. The shifts are means along axis 3, for a field or a strain along it, and linearity is tested only there. Coordinations are Hoppe's effective ones.", "known_errors": ["Mean errors of r²SCAN+rVV10 against measurements at room temperature, with marks that were set beforehand: monoclinic and polar fluorites' static permittivity, 17% on 4 values (mark 25%); bulk yttria-stabilised zirconia's static permittivity, 21% on 4 values (mark 20%) and 44% on 1 change with doping, which misses; doped tetragonal and cubic films' static permittivity, 41% on 6 values (mark 25%), which misses; yttria-stabilised zirconia's optical permittivity, 9% on 1 value (mark 10%).", "For HfO2 and its alloys alone, the sizes were off by these amounts: static permittivity −31 to +145% (8 values).", "For ZrO2 and its alloys alone, the sizes were off by these amounts: static permittivity −11 to +27% (6 values); optical permittivity +9% (1 value).", "Laboratories differ by up to about half on these permittivities. Stiffnesses, piezoelectric constants, strained films and uncompensated vacancies weren't checked against measurements.", "Against denser k-meshes, in one or two doped cells, the semilocal permittivities, stiffnesses and e33 moved by 0.2% at most, and the shears' e by under 2%, but the one k-point splits tetragonal HfO2's two equal principal values by up to 6%.", "In 16 polar cells VASP, along our DFT code's patterns of shifts, differed on average by 2.9% in the ions' part of ε33, 3.7% in e33 and 0.6% in C33.", "In 3 doped hafnias, the standard deviation between two or three quasi-random arrangements was 0 to 2% in the monoclinic phase's mean static permittivity, 1 to 5% in the polar one's, 18 to 39% in the tetragonal one's and 7 to 43% in e33.", "In 5 doped zirconias, the standard deviation between two or three quasi-random arrangements was 0 to 1% in the monoclinic phase's mean static permittivity, 1 to 10% in the polar one's, 2 to 7% in the tetragonal one's and 3 to 32% in e33."], "doubts": ["Some of these results are doubtful; see the notes after them."], "phases": {"polar orthorhombic (Pca2₁)": {"mean_static_permittivity": {"r²SCAN+rVV10": 21.6, "r²SCAN": 22.2, "PBEsol": 22.8, "LDA": 21.6}, "static_permittivity_normal_to_the_film": {"r²SCAN+rVV10": 23.4, "r²SCAN": 24.1, "PBEsol": 24.7, "LDA": 23.1}, "static_permittivity_11_22_33": {"r²SCAN+rVV10": [18.6, 22.5, 23.7], "r²SCAN": [19.1, 23.4, 24.2], "PBEsol": [19.7, 24.3, 24.4], "LDA": [18.7, 23.0, 23.1]}, "mean_optical_permittivity": {"r²SCAN+rVV10": 4.92, "r²SCAN": 4.89, "PBEsol": 5.35, "LDA": 5.35}, "e33_C_per_m2": {"r²SCAN+rVV10": -2.35, "r²SCAN": -2.08, "PBEsol": -2.24, "LDA": -2.56}, "e31_C_per_m2": {"r²SCAN+rVV10": -1.15, "r²SCAN": -1.28, "PBEsol": -1.09, "LDA": -0.93}, "e32_C_per_m2": {"r²SCAN+rVV10": -1.92, "r²SCAN": -1.88, "PBEsol": -1.84, "LDA": -1.84}, "e15_C_per_m2": {"r²SCAN+rVV10": -0.12, "r²SCAN": -0.15, "PBEsol": -0.13, "LDA": -0.09}, "e24_C_per_m2": {"r²SCAN+rVV10": 0.76, "r²SCAN": 0.79, "PBEsol": 0.82, "LDA": 0.82}, "d33f_pm_per_V": {"r²SCAN+rVV10": -3.88, "r²SCAN": -4.24, "PBEsol": -3.89, "LDA": -3.5}, "C11_C22_C33_GPa": {"r²SCAN+rVV10": [463, 425, 386], "r²SCAN": [447, 426, 400], "PBEsol": [443, 409, 374], "LDA": [475, 427, 374]}, "C23_C13_C12_GPa": {"r²SCAN+rVV10": [142, 148, 199], "r²SCAN": [143, 143, 189], "PBEsol": [140, 147, 194], "LDA": [147, 162, 214]}, "C44_C55_C66_GPa": {"r²SCAN+rVV10": [97, 107, 147], "r²SCAN": [95, 101, 142], "PBEsol": [89, 100, 139], "LDA": [95, 109, 149]}, "gap_eV": {"r²SCAN+rVV10": 4.59, "r²SCAN": 4.57, "PBEsol": 4.02, "LDA": 4.03, "HSE06": 5.72}, "lattice_constants_A": {"r²SCAN+rVV10": [5.178, 4.99, 5.016], "r²SCAN": [5.193, 5.002, 5.033], "PBEsol": [5.171, 4.985, 5.011], "LDA": [5.127, 4.948, 4.967]}, "what_explains_them_in_r²SCAN+rVV10": {"angles_deg": [87.7, 87.9, 87.9], "volume_per_cation_site_A3": 32.33, "density_g_per_cm3": 8.57, "by_element": {"Hf": {"coordination": 6.7, "bond_A": 2.11, "bader_charge_e": 2.72, "mean_born_charge_e": 5.25, "shift_against_O_pm_per_MV_per_cm": 0.74, "shift_against_O_pm_per_percent_of_strain": -1.49}, "Zr": {"coordination": 6.8, "bond_A": 2.123, "bader_charge_e": 2.69, "mean_born_charge_e": 5.34, "shift_against_O_pm_per_MV_per_cm": 0.77, "shift_against_O_pm_per_percent_of_strain": -1.52}, "O": {"coordination": 3.4, "bond_A": 2.115, "bader_charge_e": -1.35, "mean_born_charge_e": -2.65}}, "mean_stress_in_the_plane_GPa": -13.8, "anions'_mean_polar_shift_A": 0.306, "effective_polar_frequency_per_cm": 327, "ions'_part_of_the_permittivity_33": {"linear": 18.8, "between fields of ±1 MV/cm": 18.8}, "with_the_ions_clamped": {"e33_C_per_m2": 0.65, "C33_GPa": 472}, "ions'_part_of_e33_C_per_m2": {"linear": -3.0, "between strains of ±0.5%": -3.01}}}, "tetragonal (P4₂/nmc)": {"orientation": "It has its fourfold axis at about 55° to the film's normal.", "mean_static_permittivity": {"r²SCAN+rVV10": 21.3, "r²SCAN": 21.3, "PBEsol": 21.9, "LDA": 21.8}, "static_permittivity_normal_to_the_film": {"r²SCAN+rVV10": 13.4, "r²SCAN": 12.6, "PBEsol": 13.2, "LDA": 15.2}, "static_permittivity's_principal_values": {"r²SCAN+rVV10": [13.0, 17.2, 33.8], "r²SCAN": [12.3, 17.1, 34.5], "PBEsol": [13.0, 17.6, 35.1], "LDA": [14.5, 17.9, 33.0]}, "mean_optical_permittivity": {"r²SCAN+rVV10": 4.7, "r²SCAN": 4.64, "PBEsol": 5.05, "LDA": 5.14}, "gap_eV": {"r²SCAN+rVV10": 4.98, "r²SCAN": 4.99, "PBEsol": 4.42, "LDA": 4.36, "HSE06": 6.11}, "lattice_constants_A": {"r²SCAN+rVV10": [5.139, 5.121, 5.355], "r²SCAN": [5.16, 5.145, 5.409], "PBEsol": [5.145, 5.127, 5.376], "LDA": [5.089, 5.066, 5.262]}, "share_of_Hf_and_Zr_with_eight_bonds_of_those_that_vacancies_allow": {"r²SCAN+rVV10": 0.0, "r²SCAN": 0.0, "PBEsol": 0.0, "LDA": 0.0}, "what_explains_them_in_r²SCAN+rVV10": {"angles_deg": [82.8, 84.8, 87.0], "volume_per_cation_site_A3": 34.77, "density_g_per_cm3": 7.968, "by_element": {"Hf": {"coordination": 6.1, "bond_A": 2.114, "bader_charge_e": 2.72, "mean_born_charge_e": 5.07, "shift_against_O_pm_per_MV_per_cm": 0.42}, "Zr": {"coordination": 6.1, "bond_A": 2.124, "bader_charge_e": 2.68, "mean_born_charge_e": 5.16, "shift_against_O_pm_per_MV_per_cm": 0.4}, "O": {"coordination": 3.1, "bond_A": 2.123, "bader_charge_e": -1.35, "mean_born_charge_e": -2.56}}, "mean_stress_in_the_plane_GPa": 2.7, "anions'_mean_tetragonal_shift_along_a_b_c_A": [0.0, 0.0, 0.36], "effective_polar_frequency_per_cm": 306, "ions'_part_of_the_permittivity_33": {"linear": 10.0, "between fields of ±1 MV/cm": 10.1}}}, "monoclinic (P2₁/c)": {"not_found": "It distorted past our own limits for counting it as that phase. It ended 0.26 Å rms from the pure monoclinic phase, with 0 atoms over 0.7 Å from its sites, and 49% of the way to the tetragonal phase."}}, "changes": {"from": "Hf0.5Zr0.5O2, as a (111) film at 0% biaxial strain", "the polar phase's static permittivity normal to the film": {"r²SCAN+rVV10": 0.4, "r²SCAN": 0.4, "PBEsol": 0.4, "LDA": 0.3, "methods_agree_on_the_sign": "yes"}, "the polar phase's e33, in C/m²": {"r²SCAN+rVV10": -0.84, "r²SCAN": -0.71, "PBEsol": -0.8, "LDA": -0.95, "methods_agree_on_the_sign": "yes"}, "the polar phase's d33 with its plane clamped, in pm/V": {"r²SCAN+rVV10": -1.7, "r²SCAN": -1.86, "PBEsol": -1.83, "LDA": -1.73, "methods_agree_on_the_sign": "yes"}, "the tetragonal phase's static permittivity normal to the film, with its fourfold axis at about 55° to the film's normal": {"r²SCAN+rVV10": -53.0, "r²SCAN": -73.1, "PBEsol": -55.3, "LDA": -33.1, "methods_agree_on_the_sign": "yes"}}, "r²SCAN+rVV10_structure_of_the_polar_phase": {"cell_A": [[10.352, 0.2, 0.206], [0.166, 9.977, 0.206], [0.166, 0.2, 10.028]], "fractional_positions": {"Hf": "0.9850 0.9928 0.9992; 0.9849 0.9922 0.4993; 0.0171 0.7588 0.2523; 0.9849 0.4927 0.4987; 0.0162 0.2582 0.7512; 0.7330 0.7594 0.5002; 0.7333 0.2604 0.5008; 0.5164 0.7577 0.7512; 0.5162 0.7578 0.2513; 0.4847 0.4928 0.9990; 0.4848 0.4931 0.4992; 0.5164 0.2588 0.7515; 0.2655 0.9879 0.2488; 0.2335 0.7609 0.0011; 0.2334 0.7602 0.4999; 0.2331 0.2595 0.9995", "Zr": "0.0163 0.7580 0.7517; 0.9865 0.4935 0.9996; 0.0168 0.2571 0.2519; 0.7650 0.9895 0.7487; 0.7653 0.9883 0.2497; 0.7333 0.7597 0.0008; 0.7646 0.4888 0.7486; 0.7651 0.4893 0.2496; 0.7341 0.2603 0.0008; 0.4850 0.9934 0.9990; 0.4856 0.9927 0.4994; 0.5159 0.2581 0.2521; 0.2649 0.9888 0.7492; 0.2652 0.4894 0.7490; 0.2651 0.4898 0.2487; 0.2331 0.2596 0.5008", "O": "0.8704 0.8545 0.8762; 0.8813 0.8510 0.6234; 0.8709 0.8519 0.3765; 0.8829 0.8512 0.1248; 0.9350 0.5850 0.8120; 0.8148 0.5861 0.5638; 0.9361 0.5853 0.3124; 0.8142 0.5858 0.0645; 0.8708 0.3530 0.8748; 0.8814 0.3503 0.6235; 0.8700 0.3533 0.3766; 0.8818 0.3514 0.1243; 0.9353 0.0856 0.8132; 0.8142 0.0861 0.5636; 0.9358 0.0835 0.3130; 0.8140 0.0852 0.0649; 0.6176 0.8937 0.8725; 0.6318 0.8939 0.6244; 0.6183 0.8928 0.3733; 0.6310 0.8951 0.1251; 0.6865 0.6622 0.8163; 0.5640 0.6604 0.5659; 0.6871 0.6629 0.3172; 0.5628 0.6607 0.0665; 0.6174 0.3943 0.8734; 0.6311 0.3951 0.6244; 0.6185 0.3944 0.3745; 0.6310 0.3965 0.1244; 0.6862 0.1626 0.8158; 0.5634 0.1620 0.5658; 0.6876 0.1621 0.3182; 0.5635 0.1617 0.0651; 0.3703 0.8518 0.8755; 0.3813 0.8495 0.6240; 0.3700 0.8523 0.3751; 0.3806 0.8502 0.1245; 0.4356 0.5849 0.8128; 0.3146 0.5866 0.5645; 0.4360 0.5852 0.3132; 0.3146 0.5869 0.0641; 0.3705 0.3525 0.8758; 0.3822 0.3514 0.6242; 0.3702 0.3542 0.3760; 0.3815 0.3513 0.1232; 0.4349 0.0853 0.8112; 0.3136 0.0850 0.5639; 0.4349 0.0835 0.3106; 0.3130 0.0860 0.0651; 0.1186 0.8946 0.8745; 0.1316 0.8952 0.6238; 0.1188 0.8950 0.3734; 0.1317 0.8966 0.1251; 0.1869 0.6617 0.8195; 0.0644 0.6607 0.5642; 0.1877 0.6635 0.3170; 0.0642 0.6623 0.0674; 0.1183 0.3932 0.8728; 0.1302 0.3959 0.6243; 0.1181 0.3947 0.3732; 0.1330 0.3944 0.1238; 0.1872 0.1630 0.8157; 0.0626 0.1604 0.5659; 0.1875 0.1610 0.3160; 0.0631 0.1615 0.0630"}}, "notes_on_the_results": {"doubts": ["In every method the tetragonal cell has distorted with the cell's own period, and only 0% of the Hf and Zr that could have eight bonds keep them. That can halve its permittivity."]}, "run_times": ["one phase's search with PET-MAD, and its r²SCAN+rVV10 relaxations in our DFT code, 3 runs (96 atoms): 60 to 85 s each on 4 vCPUs (AMD EPYC).", "one phase's r²SCAN+rVV10 relaxations in our DFT code as a clamped film, with starts and steps from PET-MAD, 3 runs (96 atoms): 72 to 271 s each on 4 vCPUs (AMD EPYC).", "r²SCAN+rVV10 relaxations and responses to fields and strains, for 2 phases, in our DFT code (96 atoms): 3,671 s on 8 vCPUs (AMD EPYC).", "the phases relaxed again in r²SCAN, in our DFT code, with steps from PET-MAD (96 atoms): 209 s on 4 vCPUs (AMD EPYC).", "r²SCAN relaxations and responses to fields and strains, for 2 phases, in our DFT code (96 atoms): 1,666 s on 8 vCPUs (AMD EPYC).", "the phases relaxed again in PBEsol, in our DFT code, with steps from PET-MAD (96 atoms): 119 s on 4 vCPUs (AMD EPYC).", "PBEsol relaxations and responses to fields and strains, for 2 phases, in our DFT code (96 atoms): 1,227 s on 8 vCPUs (AMD EPYC).", "the phases relaxed again in LDA, in our DFT code, with steps from PET-MAD (96 atoms): 143 s on 4 vCPUs (AMD EPYC).", "LDA relaxations and responses to fields and strains, for 2 phases, in our DFT code (96 atoms): 1,304 s on 8 vCPUs (AMD EPYC).", "HSE06 single points in our DFT code, with a search for lower electronic states (96 atoms): 22 s on one H100."]}